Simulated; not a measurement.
{"material": "amorphous B₀.₅La₀.₅O₀.₉₁N₀.₃₉ on GaN", "family": "amorphous insulators on GaN and silicon carbide", "design": {"channel": "GaN", "host": "B", "guest": "La", "share": 0.5, "nitrogen": 0.3}, "what": "one periodic stack of amorphous B₀.₅La₀.₅O₀.₉₁N₀.₃₉ and GaN(0001), with two interfaces", "formula": "Ga120La25B25H18N142O51", "method": "Quenched from the melt with the learned potential PET-MAD, and partly relaxed in r²SCAN with the channel's inner planes held. The barriers use this stack's line-up, HSE06 edges for the channel, and dielectric-dependent PBE0 edges for the vibrating glass. The channel is two mirrored halves, whose backs are capped with hydrogen and face each other across a gap.", "check_against_measurements": {"summary": "Barriers for holes were compared with 18 photoemission values from three groups, mostly of simple oxides on GaN. A change of insulator within one group's values was 0.63 eV off, against 1.03 eV for predicting no change, but among the metal oxides alone it was hardly better than predicting no change. Barriers for electrons failed the same check (1.6 eV off, no better than no change), and oxynitrides, the interface's own dipole and the other properties are unchecked.", "properties": {"barrier for holes": {"bar": "missed, with an error in a change of 0.63 eV, where 0.5 was allowed and predicting no change gives 1.03", "least_change_taken_as_resolved": "0.65 eV"}}, "failed": {"barrier for electrons": "an error in a change of 1.63 eV, against a bar of 0.50 and 1.60 for predicting no change"}}, "known_limit": "Against 12 measured cases on GaN and SiC, ten of this method's conduction edges were within about 0.8 eV, as often high as low. MgO's was about 3 eV too low, and that of an oxide of Al and Ti 1.5 eV too high. So a change in the barrier for electrons between insulators was no better than predicting none.", "caveats": ["By our own rule, a cell is partly crystallised if its cations' strongest Bragg peak is over half a perfect crystal's. Glassy ones have 0.15 to 0.4 of it, and some lie between.", "The hybrid's gaps of these glasses can miss those of real films by about 2 eV either way. Silica's is 9.9 eV against a measured 8.9 (Afanas'ev and Stesmans, 2000), and MgO's barriers on GaN are 2.3 eV for holes and 0.1 for electrons, against a measured 1.2 and 2.8 (Supardan and colleagues, 2019)."], "against_photoemission": "This very pair wasn't compared. In the check's La₂O₃ on GaN, the barrier for holes is 0.97 eV below one group's measured value. Nitrogen moves the valence edge, and this design may miss by another amount.", "quench_ps": 13.8, "partly_crystallised": false, "strongest_bragg_peak_of_the_cations": 0.17, "barriers_ev": {"electrons": 2.178, "holes": -0.168}, "r2scan_gap_at_one_k_point_ev": 1.705, "largest_force_left_ev_angstrom": 0.868, "structure_from_learned_potential": {"lattice_angstrom": [[9.567, 5.524, 0.0], [-9.567, 5.524, 0.0], [0.0, 0.0, 47.577]], "sites_fractional": [["Ga", 0.001, 0.5005, 0.5908], ["Ga", 0.1692, 0.8358, 0.5904], ["Ga", 0.9998, 0.003, 0.5896], ["Ga", 0.1644, 0.3343, 0.5879], ["Ga", 0.3329, 0.6682, 0.5879], ["Ga", 0.3411, 0.1679, 0.5876], ["Ga", 0.497, 0.4968, 0.5909], ["Ga", 0.6654, 0.8391, 0.5896], ["Ga", 0.5015, 0.9974, 0.5917], ["Ga", 0.6649, 0.3327, 0.5901], ["Ga", 0.8331, 0.6679, 0.5814], ["Ga", 0.8387, 0.1707, 0.5909], ["N", 0.1664, 0.6689, 0.5769], ["N", 0.336, 0.9985, 0.5761], ["N", 0.1701, 0.1675, 0.5766], ["N", 0.3322, 0.4997, 0.5756], ["N", 0.4993, 0.8319, 0.5752], ["N", 0.5032, 0.3384, 0.5753], ["N", 0.6645, 0.6685, 0.5775], ["N", 0.8344, 0.0024, 0.5765], ["N", 0.6697, 0.1672, 0.5777], ["N", 0.8323, 0.4994, 0.5763], ["N", 0.0012, 0.8353, 0.5753], ["N", 0.9991, 0.3358, 0.5756], ["Ga", 0.1666, 0.667, 0.5353], ["Ga", 0.3343, 0.9994, 0.5352], ["Ga", 0.1675, 0.167, 0.5351], ["Ga", 0.3332, 0.4998, 0.5348], ["Ga", 0.4997, 0.8337, 0.5348], ["Ga", 0.5007, 0.3345, 0.5347], ["Ga", 0.6638, 0.6668, 0.5346], ["Ga", 0.8336, 0.0008, 0.5353], ["Ga", 0.6669, 0.166, 0.536], ["Ga", 0.8331, 0.4974, 0.5345], ["Ga", 0.0025, 0.8357, 0.5341], ["Ga", 0.9994, 0.3333, 0.5349], ["N", 0.0, 0.5, 0.5217], ["N", 0.1667, 0.8333, 0.5217], ["N", 0.0, 0.0, 0.5217], ["N", 0.1667, 0.3333, 0.5217], ["N", 0.3333, 0.6667, 0.5217], ["N", 0.3333, 0.1667, 0.5217], ["N", 0.5, 0.5, 0.5217], ["N", 0.6667, 0.8333, 0.5217], ["N", 0.5, 0.0, 0.5217], ["N", 0.6667, 0.3333, 0.5217], ["N", 0.8333, 0.6667, 0.5217], ["N", 0.8333, 0.1667, 0.5217], ["Ga", 0.0, 0.5, 0.4806], ["Ga", 0.1667, 0.8333, 0.4806], ["Ga", 0.0, 0.0, 0.4806], ["Ga", 0.1667, 0.3333, 0.4806], ["Ga", 0.3333, 0.6667, 0.4806], ["Ga", 0.3333, 0.1667, 0.4806], ["Ga", 0.5, 0.5, 0.4806], ["Ga", 0.6667, 0.8333, 0.4806], ["Ga", 0.5, 0.0, 0.4806], ["Ga", 0.6667, 0.3333, 0.4806], ["Ga", 0.8333, 0.6667, 0.4806], ["Ga", 0.8333, 0.1667, 0.4806], ["N", 0.1667, 0.6667, 0.4671], ["N", 0.3333, 1.0, 0.4671], ["N", 0.1667, 0.1667, 0.4671], ["N", 0.3333, 0.5, 0.4671], ["N", 0.5, 0.8333, 0.4671], ["N", 0.5, 0.3333, 0.4671], ["N", 0.6667, 0.6667, 0.4671], ["N", 0.8333, 1.0, 0.4671], ["N", 0.6667, 0.1667, 0.4671], ["N", 0.8333, 0.5, 0.4671], ["N", 0.0, 0.8333, 0.4671], ["N", 1.0, 0.3333, 0.4671], ["Ga", 0.1667, 0.6667, 0.426], ["Ga", 0.3333, 1.0, 0.426], ["Ga", 0.1667, 0.1667, 0.426], ["Ga", 0.3333, 0.5, 0.426], ["Ga", 0.5, 0.8333, 0.426], ["Ga", 0.5, 0.3333, 0.426], ["Ga", 0.6667, 0.6667, 0.426], ["Ga", 0.8333, 1.0, 0.426], ["Ga", 0.6667, 0.1667, 0.426], ["Ga", 0.8333, 0.5, 0.426], ["Ga", 0.0, 0.8333, 0.426], ["Ga", 1.0, 0.3333, 0.426], ["N", 0.0, 0.5, 0.4125], ["N", 0.1667, 0.8333, 0.4125], ["N", 0.0, 0.0, 0.4125], ["N", 0.1667, 0.3333, 0.4125], ["N", 0.3333, 0.6667, 0.4125], ["N", 0.3333, 0.1667, 0.4125], ["N", 0.5, 0.5, 0.4125], ["N", 0.6667, 0.8333, 0.4125], ["N", 0.5, 0.0, 0.4125], ["N", 0.6667, 0.3333, 0.4125], ["N", 0.8333, 0.6667, 0.4125], ["N", 0.8333, 0.1667, 0.4125], ["Ga", 0.0, 0.5, 0.3714], ["Ga", 0.1667, 0.8333, 0.3714], ["Ga", 0.0, 0.0, 0.3714], ["Ga", 0.1667, 0.3333, 0.3714], ["Ga", 0.3333, 0.6667, 0.3714], ["Ga", 0.3333, 0.1667, 0.3714], ["Ga", 0.5, 0.5, 0.3714], ["Ga", 0.6667, 0.8333, 0.3714], ["Ga", 0.5, 0.0, 0.3714], ["Ga", 0.6667, 0.3333, 0.3714], ["Ga", 0.8333, 0.6667, 0.3714], ["Ga", 0.8333, 0.1667, 0.3714], ["N", 0.1667, 0.6667, 0.3579], ["N", 0.3333, 1.0, 0.3579], ["N", 0.1667, 0.1667, 0.3579], ["N", 0.3333, 0.5, 0.3579], ["N", 0.5, 0.8333, 0.3579], ["N", 0.5, 0.3333, 0.3579], ["N", 0.6667, 0.6667, 0.3579], ["N", 0.8333, 1.0, 0.3579], ["N", 0.6667, 0.1667, 0.3579], ["N", 0.8333, 0.5, 0.3579], ["N", 0.0, 0.8333, 0.3579], ["N", 1.0, 0.3333, 0.3579], ["H", 0.3333, 1.0, 0.3365], ["H", 0.1667, 0.1667, 0.3365], ["H", 0.3333, 0.5, 0.3365], ["H", 0.5, 0.8333, 0.3365], ["H", 0.6667, 0.6667, 0.3365], ["H", 0.6667, 0.1667, 0.3365], ["H", 0.8333, 0.5, 0.3365], ["H", 0.0, 0.8333, 0.3365], ["H", 1.0, 0.3333, 0.3365], ["Ga", 0.999, 0.5058, 0.0032], ["Ga", 0.1654, 0.8333, 0.0024], ["Ga", 0.9999, 0.9919, 0.9997], ["Ga", 0.1783, 0.3308, 0.9989], ["Ga", 0.3236, 0.6582, 0.9973], ["Ga", 0.3369, 0.1674, 0.0022], ["Ga", 0.5148, 0.5191, 0.9991], ["Ga", 0.6555, 0.8072, 0.9982], ["Ga", 0.4933, 0.9921, 0.001], ["Ga", 0.6698, 0.3322, 0.9996], ["Ga", 0.8296, 0.6595, 0.0049], ["Ga", 0.8284, 0.1533, 0.9973], ["N", 0.1675, 0.6677, 0.0145], ["N", 0.3348, 0.0004, 0.0159], ["N", 0.1654, 0.1611, 0.0133], ["N", 0.337, 0.4999, 0.0127], ["N", 0.4959, 0.8249, 0.0111], ["N", 0.5044, 0.3403, 0.0112], ["N", 0.6717, 0.6666, 0.0185], ["N", 0.8265, 0.9871, 0.0105], ["N", 0.6653, 0.1602, 0.0113], ["N", 0.8314, 0.4915, 0.0169], ["N", 0.998, 0.8286, 0.015], ["N", 0.0005, 0.3299, 0.0094], ["Ga", 0.1679, 0.6674, 0.0552], ["Ga", 0.3337, 0.0, 0.0559], ["Ga", 0.1663, 0.1659, 0.0547], ["Ga", 0.3345, 0.5007, 0.0539], ["Ga", 0.4995, 0.8313, 0.0536], ["Ga", 0.5017, 0.336, 0.0539], ["Ga", 0.6667, 0.6668, 0.0572], ["Ga", 0.8317, 0.997, 0.0534], ["Ga", 0.6668, 0.1661, 0.054], ["Ga", 0.8328, 0.499, 0.0565], ["Ga", 0.9999, 0.8331, 0.0555], ["Ga", 0.0001, 0.3324, 0.0537], ["N", 0.0, 0.5, 0.068], ["N", 0.1667, 0.8333, 0.068], ["N", 0.0, 0.0, 0.068], ["N", 0.1667, 0.3333, 0.068], ["N", 0.3333, 0.6667, 0.068], ["N", 0.3333, 0.1667, 0.068], ["N", 0.5, 0.5, 0.068], ["N", 0.6667, 0.8333, 0.068], ["N", 0.5, 0.0, 0.068], ["N", 0.6667, 0.3333, 0.068], ["N", 0.8333, 0.6667, 0.068], ["N", 0.8333, 0.1667, 0.068], ["Ga", 0.0, 0.5, 0.1092], ["Ga", 0.1667, 0.8333, 0.1092], ["Ga", 0.0, 0.0, 0.1092], ["Ga", 0.1667, 0.3333, 0.1092], ["Ga", 0.3333, 0.6667, 0.1092], ["Ga", 0.3333, 0.1667, 0.1092], ["Ga", 0.5, 0.5, 0.1092], ["Ga", 0.6667, 0.8333, 0.1092], ["Ga", 0.5, 0.0, 0.1092], ["Ga", 0.6667, 0.3333, 0.1092], ["Ga", 0.8333, 0.6667, 0.1092], ["Ga", 0.8333, 0.1667, 0.1092], ["N", 0.1667, 0.6667, 0.1226], ["N", 0.3333, 1.0, 0.1226], ["N", 0.1667, 0.1667, 0.1226], ["N", 0.3333, 0.5, 0.1226], ["N", 0.5, 0.8333, 0.1226], ["N", 0.5, 0.3333, 0.1226], ["N", 0.6667, 0.6667, 0.1226], ["N", 0.8333, 1.0, 0.1226], ["N", 0.6667, 0.1667, 0.1226], ["N", 0.8333, 0.5, 0.1226], ["N", 0.0, 0.8333, 0.1226], ["N", 1.0, 0.3333, 0.1226], ["Ga", 0.1667, 0.6667, 0.1638], ["Ga", 0.3333, 1.0, 0.1638], ["Ga", 0.1667, 0.1667, 0.1638], ["Ga", 0.3333, 0.5, 0.1638], ["Ga", 0.5, 0.8333, 0.1638], ["Ga", 0.5, 0.3333, 0.1638], ["Ga", 0.6667, 0.6667, 0.1638], ["Ga", 0.8333, 1.0, 0.1638], ["Ga", 0.6667, 0.1667, 0.1638], ["Ga", 0.8333, 0.5, 0.1638], ["Ga", 0.0, 0.8333, 0.1638], ["Ga", 1.0, 0.3333, 0.1638], ["N", 0.0, 0.5, 0.1772], ["N", 0.1667, 0.8333, 0.1772], ["N", 0.0, 0.0, 0.1772], ["N", 0.1667, 0.3333, 0.1772], ["N", 0.3333, 0.6667, 0.1772], ["N", 0.3333, 0.1667, 0.1772], ["N", 0.5, 0.5, 0.1772], ["N", 0.6667, 0.8333, 0.1772], ["N", 0.5, 0.0, 0.1772], ["N", 0.6667, 0.3333, 0.1772], ["N", 0.8333, 0.6667, 0.1772], ["N", 0.8333, 0.1667, 0.1772], ["Ga", 0.0, 0.5, 0.2184], ["Ga", 0.1667, 0.8333, 0.2184], ["Ga", 0.0, 0.0, 0.2184], ["Ga", 0.1667, 0.3333, 0.2184], ["Ga", 0.3333, 0.6667, 0.2184], ["Ga", 0.3333, 0.1667, 0.2184], ["Ga", 0.5, 0.5, 0.2184], ["Ga", 0.6667, 0.8333, 0.2184], ["Ga", 0.5, 0.0, 0.2184], ["Ga", 0.6667, 0.3333, 0.2184], ["Ga", 0.8333, 0.6667, 0.2184], ["Ga", 0.8333, 0.1667, 0.2184], ["N", 0.1667, 0.6667, 0.2318], ["N", 0.3333, 1.0, 0.2318], ["N", 0.1667, 0.1667, 0.2318], ["N", 0.3333, 0.5, 0.2318], ["N", 0.5, 0.8333, 0.2318], ["N", 0.5, 0.3333, 0.2318], ["N", 0.6667, 0.6667, 0.2318], ["N", 0.8333, 1.0, 0.2318], ["N", 0.6667, 0.1667, 0.2318], ["N", 0.8333, 0.5, 0.2318], ["N", 0.0, 0.8333, 0.2318], ["N", 1.0, 0.3333, 0.2318], ["H", 0.3333, 1.0, 0.2532], ["H", 0.1667, 0.1667, 0.2532], ["H", 0.3333, 0.5, 0.2532], ["H", 0.5, 0.8333, 0.2532], ["H", 0.6667, 0.6667, 0.2532], ["H", 0.6667, 0.1667, 0.2532], ["H", 0.8333, 0.5, 0.2532], ["H", 0.0, 0.8333, 0.2532], ["H", 1.0, 0.3333, 0.2532], ["N", 0.4654, 0.4986, 0.6311], ["La", 0.832, 0.9694, 0.6647], ["N", 0.1237, 0.7295, 0.866], ["O", 0.8662, 0.9269, 0.8063], ["O", 0.1398, 0.3231, 0.627], ["O", 0.0986, 0.8626, 0.7635], ["N", 0.1777, 0.1433, 0.871], ["O", 0.845, 0.7583, 0.6796], ["La", 0.6886, 0.7173, 0.7807], ["O", 0.1707, 0.7224, 0.7869], ["N", 0.7756, 0.8627, 0.7168], ["O", 0.2035, 0.5428, 0.7288], ["O", 0.2065, 0.1574, 0.7327], ["B", 0.3197, 0.9992, 0.9611], ["La", 0.0338, 0.3781, 0.9446], ["La", 0.4095, 0.4055, 0.8275], ["O", 0.5133, 0.6235, 0.8754], ["La", 0.445, 0.3624, 0.7462], ["B", 0.5048, 0.9052, 0.7534], ["O", 0.3397, 0.4151, 0.7005], ["O", 0.4101, 0.3659, 0.9157], ["La", 0.4091, 0.5752, 0.9273], ["O", 0.7408, 0.9793, 0.9176], ["O", 0.5542, 0.8683, 0.6713], ["B", 0.7175, 0.4646, 0.7949], ["B", 0.8519, 0.0884, 0.9304], ["B", 0.0158, 0.2483, 0.6416], ["O", 0.8358, 0.1384, 0.9569], ["O", 0.667, 0.3985, 0.7356], ["N", 0.9968, 0.7946, 0.9263], ["O", 0.9077, 0.3751, 0.8509], ["B", 0.8678, 0.7122, 0.9126], ["B", 0.8727, 0.3996, 0.7141], ["La", 0.3335, 0.6265, 0.7817], ["O", 0.4798, 0.587, 0.75], ["B", 0.0798, 0.9245, 0.632], ["O", 0.4318, 0.8356, 0.8159], ["N", 0.9202, 0.0834, 0.7495], ["La", 0.7729, 0.1904, 0.7667], ["O", 0.6574, 0.8623, 0.6285], ["B", 0.0454, 0.0663, 0.8642], ["N", 0.8885, 0.5297, 0.7099], ["La", 0.1035, 0.0693, 0.7798], ["O", 0.9771, 0.172, 0.9164], ["B", 0.0278, 0.2892, 0.8005], ["O", 0.1625, 0.4908, 0.9057], ["O", 0.6797, 0.2544, 0.8964], ["La", 0.5466, 0.0352, 0.9152], ["B", 0.0505, 0.8762, 0.9506], ["O", 0.5137, 0.2965, 0.853], ["La", 0.372, 0.7137, 0.8582], ["O", 0.1894, 0.9322, 0.8096], ["B", 0.8477, 0.9726, 0.7338], ["La", 0.99, 0.5417, 0.8167], ["O", 0.4896, 0.2327, 0.6689], ["B", 0.5173, 0.2512, 0.641], ["O", 0.5863, 0.4435, 0.7899], ["O", 0.0105, 0.9695, 0.9607], ["O", 0.264, 0.618, 0.9602], ["N", 0.3294, 0.0354, 0.7192], ["B", 0.7617, 0.5151, 0.7227], ["La", 0.6181, 0.4205, 0.896], ["O", 0.5084, 0.6286, 0.8113], ["O", 0.348, 0.1363, 0.9632], ["La", 0.2134, 0.1608, 0.925], ["B", 0.4364, 0.0514, 0.7337], ["O", 0.1968, 0.324, 0.96], ["B", 0.5616, 0.8965, 0.6425], ["O", 0.7426, 0.6326, 0.7231], ["O", 0.6494, 0.0545, 0.81], ["N", 0.5732, 0.8701, 0.7746], ["O", 0.0303, 0.2258, 0.6698], ["La", 0.2892, 0.2792, 0.6601], ["B", 0.1563, 0.8411, 0.7877], ["N", 0.7812, 0.6022, 0.9673], ["O", 0.4129, 0.7787, 0.9075], ["La", 0.2913, 0.9973, 0.8589], ["O", 0.179, 0.0608, 0.6862], ["B", 0.5526, 0.9226, 0.8016], ["N", 0.0077, 0.9902, 0.6299], ["N", 0.5383, 0.049, 0.7478], ["N", 0.4984, 0.9664, 0.6299], ["O", 0.3435, 0.6473, 0.6285], ["La", 0.3536, 0.9652, 0.666], ["B", 0.4056, 0.576, 0.6312], ["La", 0.0665, 0.3301, 0.8682], ["O", 0.9909, 0.5049, 0.6283], ["O", 0.4311, 0.9731, 0.9627], ["N", 0.0382, 0.3908, 0.7842], ["O", 0.8851, 0.1747, 0.6297], ["B", 0.9153, 0.0333, 0.8248], ["O", 0.2294, 0.4938, 0.8377], ["B", 0.9972, 0.7013, 0.8735], ["O", 0.2947, 0.2944, 0.7863], ["La", 0.7232, 0.8121, 0.8834], ["La", 0.1934, 0.7395, 0.9242], ["N", 0.1459, 0.8513, 0.6305], ["La", 0.9758, 0.6332, 0.6599], ["La", 0.1382, 0.7148, 0.731], ["O", 0.493, 0.9924, 0.8664], ["O", 0.3115, 0.0011, 0.9088], ["N", 0.0006, 0.1787, 0.8163], ["B", 0.2318, 0.0825, 0.7125], ["O", 0.183, 0.7461, 0.6849], ["N", 0.9121, 0.0075, 0.8555], ["La", 0.4293, 0.6537, 0.7063], ["O", 0.7341, 0.3618, 0.9614], ["O", 0.386, 0.1778, 0.6258], ["B", 0.7942, 0.7506, 0.7057], ["O", 0.8269, 0.6009, 0.7968], ["La", 0.0918, 0.3058, 0.7203], ["B", 0.6975, 0.6478, 0.9524], ["O", 0.6428, 0.3311, 0.6285], ["N", 0.8672, 0.6698, 0.8826], ["O", 0.7469, 0.3582, 0.8001], ["N", 0.7254, 0.6705, 0.9225], ["N", 0.5837, 0.6597, 0.9667], ["O", 0.9708, 0.5453, 0.9642], ["N", 0.1781, 0.8806, 0.9631], ["B", 0.8274, 0.5041, 0.9623], ["O", 0.3931, 0.7986, 0.7389], ["La", 0.6694, 0.2105, 0.846], ["N", 0.8671, 0.2827, 0.7198]]}, "structure_after_r2scan": {"lattice_angstrom": [[9.567, 5.524, 0.0], [-9.567, 5.524, 0.0], [0.0, 0.0, 47.577]], "sites_fractional": [["Ga", 0.0004, 0.5009, 0.5912], ["Ga", 0.1696, 0.8359, 0.5912], ["Ga", 0.9997, 0.0025, 0.5898], ["Ga", 0.1643, 0.3345, 0.5884], ["Ga", 0.3333, 0.6681, 0.5881], ["Ga", 0.3403, 0.1685, 0.5886], ["Ga", 0.4967, 0.496, 0.591], ["Ga", 0.6653, 0.8395, 0.5897], ["Ga", 0.5015, 0.9979, 0.5917], ["Ga", 0.6644, 0.3325, 0.5904], ["Ga", 0.8337, 0.6678, 0.5821], ["Ga", 0.8387, 0.1711, 0.5911], ["N", 0.167, 0.6694, 0.577], ["N", 0.3356, 0.9995, 0.5763], ["N", 0.1701, 0.168, 0.5766], ["N", 0.3318, 0.4997, 0.5755], ["N", 0.4991, 0.8317, 0.5751], ["N", 0.5025, 0.3377, 0.5752], ["N", 0.6649, 0.6688, 0.5775], ["N", 0.8345, 0.0027, 0.5763], ["N", 0.6702, 0.1681, 0.5775], ["N", 0.8317, 0.499, 0.5762], ["N", 0.0018, 0.835, 0.5754], ["N", 0.9995, 0.3365, 0.5756], ["Ga", 0.1667, 0.6673, 0.5357], ["Ga", 0.3342, 0.9997, 0.5356], ["Ga", 0.1677, 0.1672, 0.5355], ["Ga", 0.3329, 0.4998, 0.535], ["Ga", 0.4996, 0.8337, 0.5349], ["Ga", 0.5004, 0.3342, 0.535], ["Ga", 0.664, 0.6669, 0.535], ["Ga", 0.8336, 0.001, 0.5355], ["Ga", 0.6672, 0.1662, 0.5362], ["Ga", 0.833, 0.4974, 0.5348], ["Ga", 0.0025, 0.8355, 0.5344], ["Ga", 0.9994, 0.3334, 0.5352], ["N", 0.0, 0.5, 0.5217], ["N", 0.1667, 0.8333, 0.5217], ["N", 0.0, 0.0, 0.5217], ["N", 0.1667, 0.3333, 0.5217], ["N", 0.3333, 0.6667, 0.5217], ["N", 0.3333, 0.1667, 0.5217], ["N", 0.5, 0.5, 0.5217], ["N", 0.6667, 0.8333, 0.5217], ["N", 0.5, 0.0, 0.5217], ["N", 0.6667, 0.3333, 0.5217], ["N", 0.8333, 0.6667, 0.5217], ["N", 0.8333, 0.1667, 0.5217], ["Ga", 0.0, 0.5, 0.4806], ["Ga", 0.1667, 0.8333, 0.4806], ["Ga", 0.0, 0.0, 0.4806], ["Ga", 0.1667, 0.3333, 0.4806], ["Ga", 0.3333, 0.6667, 0.4806], ["Ga", 0.3333, 0.1667, 0.4806], ["Ga", 0.5, 0.5, 0.4806], ["Ga", 0.6667, 0.8333, 0.4806], ["Ga", 0.5, 0.0, 0.4806], ["Ga", 0.6667, 0.3333, 0.4806], ["Ga", 0.8333, 0.6667, 0.4806], ["Ga", 0.8333, 0.1667, 0.4806], ["N", 0.1667, 0.6667, 0.4671], ["N", 0.3333, 1.0, 0.4671], ["N", 0.1667, 0.1667, 0.4671], ["N", 0.3333, 0.5, 0.4671], ["N", 0.5, 0.8333, 0.4671], ["N", 0.5, 0.3333, 0.4671], ["N", 0.6667, 0.6667, 0.4671], ["N", 0.8333, 1.0, 0.4671], ["N", 0.6667, 0.1667, 0.4671], ["N", 0.8333, 0.5, 0.4671], ["N", 0.0, 0.8333, 0.4671], ["N", 1.0, 0.3333, 0.4671], ["Ga", 0.1667, 0.6667, 0.426], ["Ga", 0.3333, 1.0, 0.426], ["Ga", 0.1667, 0.1667, 0.426], ["Ga", 0.3333, 0.5, 0.426], ["Ga", 0.5, 0.8333, 0.426], ["Ga", 0.5, 0.3333, 0.426], ["Ga", 0.6667, 0.6667, 0.426], ["Ga", 0.8333, 1.0, 0.426], ["Ga", 0.6667, 0.1667, 0.426], ["Ga", 0.8333, 0.5, 0.426], ["Ga", 0.0, 0.8333, 0.426], ["Ga", 1.0, 0.3333, 0.426], ["N", 0.0, 0.5, 0.4125], ["N", 0.1667, 0.8333, 0.4125], ["N", 0.0, 0.0, 0.4125], ["N", 0.1667, 0.3333, 0.4125], ["N", 0.3333, 0.6667, 0.4125], ["N", 0.3333, 0.1667, 0.4125], ["N", 0.5, 0.5, 0.4125], ["N", 0.6667, 0.8333, 0.4125], ["N", 0.5, 0.0, 0.4125], ["N", 0.6667, 0.3333, 0.4125], ["N", 0.8333, 0.6667, 0.4125], ["N", 0.8333, 0.1667, 0.4125], ["Ga", 0.0, 0.5, 0.3714], ["Ga", 0.1667, 0.8333, 0.3714], ["Ga", 0.0, 0.0, 0.3714], ["Ga", 0.1667, 0.3333, 0.3714], ["Ga", 0.3333, 0.6667, 0.3714], ["Ga", 0.3333, 0.1667, 0.3714], ["Ga", 0.5, 0.5, 0.3714], ["Ga", 0.6667, 0.8333, 0.3714], ["Ga", 0.5, 0.0, 0.3714], ["Ga", 0.6667, 0.3333, 0.3714], ["Ga", 0.8333, 0.6667, 0.3714], ["Ga", 0.8333, 0.1667, 0.3714], ["N", 0.1667, 0.6667, 0.3579], ["N", 0.3333, 1.0, 0.3579], ["N", 0.1667, 0.1667, 0.3579], ["N", 0.3333, 0.5, 0.3579], ["N", 0.5, 0.8333, 0.3579], ["N", 0.5, 0.3333, 0.3579], ["N", 0.6667, 0.6667, 0.3579], ["N", 0.8333, 1.0, 0.3579], ["N", 0.6667, 0.1667, 0.3579], ["N", 0.8333, 0.5, 0.3579], ["N", 0.0, 0.8333, 0.3579], ["N", 1.0, 0.3333, 0.3579], ["H", 0.3333, 1.0, 0.3365], ["H", 0.1667, 0.1667, 0.3365], ["H", 0.3333, 0.5, 0.3365], ["H", 0.5, 0.8333, 0.3365], ["H", 0.6667, 0.6667, 0.3365], ["H", 0.6667, 0.1667, 0.3365], ["H", 0.8333, 0.5, 0.3365], ["H", 0.0, 0.8333, 0.3365], ["H", 1.0, 0.3333, 0.3365], ["Ga", 0.997, 0.5078, 0.0029], ["Ga", 0.1665, 0.8371, 0.0012], ["Ga", 0.9995, 0.9942, 0.9992], ["Ga", 0.1764, 0.3328, 0.9995], ["Ga", 0.3229, 0.6604, 0.997], ["Ga", 0.3354, 0.1676, 0.0015], ["Ga", 0.5133, 0.5217, 0.9988], ["Ga", 0.655, 0.8107, 0.9979], ["Ga", 0.4908, 0.9944, 0.9998], ["Ga", 0.667, 0.3323, 0.9995], ["Ga", 0.8282, 0.6615, 0.0044], ["Ga", 0.8282, 0.1566, 0.9967], ["N", 0.1663, 0.67, 0.0141], ["N", 0.3343, 0.002, 0.0157], ["N", 0.1648, 0.1628, 0.0135], ["N", 0.3363, 0.5026, 0.013], ["N", 0.495, 0.828, 0.011], ["N", 0.5025, 0.3414, 0.0114], ["N", 0.6711, 0.669, 0.0183], ["N", 0.8272, 0.9908, 0.0105], ["N", 0.6641, 0.1612, 0.0113], ["N", 0.8294, 0.4933, 0.0168], ["N", 0.9981, 0.8306, 0.0146], ["N", 0.9993, 0.3322, 0.0098], ["Ga", 0.1678, 0.6679, 0.0548], ["Ga", 0.3336, 0.0002, 0.0555], ["Ga", 0.1662, 0.1659, 0.0545], ["Ga", 0.3345, 0.5011, 0.0539], ["Ga", 0.4993, 0.832, 0.0532], ["Ga", 0.5012, 0.3361, 0.0536], ["Ga", 0.6668, 0.667, 0.0569], ["Ga", 0.8316, 0.9974, 0.053], ["Ga", 0.6664, 0.1659, 0.0535], ["Ga", 0.8325, 0.4992, 0.0562], ["Ga", 1.0, 0.8333, 0.055], ["Ga", 0.9998, 0.3326, 0.0533], ["N", 0.0, 0.5, 0.068], ["N", 0.1667, 0.8333, 0.068], ["N", 0.0, 0.0, 0.068], ["N", 0.1667, 0.3333, 0.068], ["N", 0.3333, 0.6667, 0.068], ["N", 0.3333, 0.1667, 0.068], ["N", 0.5, 0.5, 0.068], ["N", 0.6667, 0.8333, 0.068], ["N", 0.5, 0.0, 0.068], ["N", 0.6667, 0.3333, 0.068], ["N", 0.8333, 0.6667, 0.068], ["N", 0.8333, 0.1667, 0.068], ["Ga", 0.0, 0.5, 0.1092], ["Ga", 0.1667, 0.8333, 0.1092], ["Ga", 0.0, 0.0, 0.1092], ["Ga", 0.1667, 0.3333, 0.1092], ["Ga", 0.3333, 0.6667, 0.1092], ["Ga", 0.3333, 0.1667, 0.1092], ["Ga", 0.5, 0.5, 0.1092], ["Ga", 0.6667, 0.8333, 0.1092], ["Ga", 0.5, 0.0, 0.1092], ["Ga", 0.6667, 0.3333, 0.1092], ["Ga", 0.8333, 0.6667, 0.1092], ["Ga", 0.8333, 0.1667, 0.1092], ["N", 0.1667, 0.6667, 0.1226], ["N", 0.3333, 1.0, 0.1226], ["N", 0.1667, 0.1667, 0.1226], ["N", 0.3333, 0.5, 0.1226], ["N", 0.5, 0.8333, 0.1226], ["N", 0.5, 0.3333, 0.1226], ["N", 0.6667, 0.6667, 0.1226], ["N", 0.8333, 1.0, 0.1226], ["N", 0.6667, 0.1667, 0.1226], ["N", 0.8333, 0.5, 0.1226], ["N", 0.0, 0.8333, 0.1226], ["N", 1.0, 0.3333, 0.1226], ["Ga", 0.1667, 0.6667, 0.1638], ["Ga", 0.3333, 1.0, 0.1638], ["Ga", 0.1667, 0.1667, 0.1638], ["Ga", 0.3333, 0.5, 0.1638], ["Ga", 0.5, 0.8333, 0.1638], ["Ga", 0.5, 0.3333, 0.1638], ["Ga", 0.6667, 0.6667, 0.1638], ["Ga", 0.8333, 1.0, 0.1638], ["Ga", 0.6667, 0.1667, 0.1638], ["Ga", 0.8333, 0.5, 0.1638], ["Ga", 0.0, 0.8333, 0.1638], ["Ga", 1.0, 0.3333, 0.1638], ["N", 0.0, 0.5, 0.1772], ["N", 0.1667, 0.8333, 0.1772], ["N", 0.0, 0.0, 0.1772], ["N", 0.1667, 0.3333, 0.1772], ["N", 0.3333, 0.6667, 0.1772], ["N", 0.3333, 0.1667, 0.1772], ["N", 0.5, 0.5, 0.1772], ["N", 0.6667, 0.8333, 0.1772], ["N", 0.5, 0.0, 0.1772], ["N", 0.6667, 0.3333, 0.1772], ["N", 0.8333, 0.6667, 0.1772], ["N", 0.8333, 0.1667, 0.1772], ["Ga", 0.0, 0.5, 0.2184], ["Ga", 0.1667, 0.8333, 0.2184], ["Ga", 0.0, 0.0, 0.2184], ["Ga", 0.1667, 0.3333, 0.2184], ["Ga", 0.3333, 0.6667, 0.2184], ["Ga", 0.3333, 0.1667, 0.2184], ["Ga", 0.5, 0.5, 0.2184], ["Ga", 0.6667, 0.8333, 0.2184], ["Ga", 0.5, 0.0, 0.2184], ["Ga", 0.6667, 0.3333, 0.2184], ["Ga", 0.8333, 0.6667, 0.2184], ["Ga", 0.8333, 0.1667, 0.2184], ["N", 0.1667, 0.6667, 0.2318], ["N", 0.3333, 1.0, 0.2318], ["N", 0.1667, 0.1667, 0.2318], ["N", 0.3333, 0.5, 0.2318], ["N", 0.5, 0.8333, 0.2318], ["N", 0.5, 0.3333, 0.2318], ["N", 0.6667, 0.6667, 0.2318], ["N", 0.8333, 1.0, 0.2318], ["N", 0.6667, 0.1667, 0.2318], ["N", 0.8333, 0.5, 0.2318], ["N", 0.0, 0.8333, 0.2318], ["N", 1.0, 0.3333, 0.2318], ["H", 0.3333, 1.0, 0.2532], ["H", 0.1667, 0.1667, 0.2532], ["H", 0.3333, 0.5, 0.2532], ["H", 0.5, 0.8333, 0.2532], ["H", 0.6667, 0.6667, 0.2532], ["H", 0.6667, 0.1667, 0.2532], ["H", 0.8333, 0.5, 0.2532], ["H", 0.0, 0.8333, 0.2532], ["H", 1.0, 0.3333, 0.2532], ["N", 0.4633, 0.495, 0.6306], ["La", 0.8366, 0.9747, 0.6647], ["N", 0.1292, 0.7519, 0.8673], ["O", 0.8973, 0.947, 0.8043], ["O", 0.1403, 0.3249, 0.6272], ["O", 0.1123, 0.8797, 0.7674], ["N", 0.1672, 0.1433, 0.8747], ["O", 0.8636, 0.7658, 0.6801], ["La", 0.7207, 0.744, 0.7768], ["O", 0.1903, 0.7449, 0.791], ["N", 0.815, 0.8981, 0.7147], ["O", 0.2168, 0.5657, 0.7345], ["O", 0.2251, 0.1772, 0.7283], ["B", 0.3186, 0.0061, 0.9562], ["La", 0.0396, 0.3885, 0.9437], ["La", 0.4249, 0.4285, 0.8248], ["O", 0.5141, 0.6293, 0.8725], ["La", 0.4598, 0.3924, 0.7431], ["B", 0.5174, 0.9299, 0.7559], ["O", 0.334, 0.4407, 0.6983], ["O", 0.409, 0.3782, 0.9157], ["La", 0.4166, 0.5902, 0.9263], ["O", 0.7453, 0.9861, 0.9176], ["O", 0.5625, 0.8796, 0.671], ["B", 0.7137, 0.4572, 0.7938], ["B", 0.8541, 0.0971, 0.9304], ["B", 0.0156, 0.249, 0.6417], ["O", 0.8364, 0.1471, 0.9568], ["O", 0.6892, 0.454, 0.735], ["N", 0.9945, 0.7964, 0.9266], ["O", 0.9152, 0.3823, 0.8505], ["B", 0.8659, 0.7216, 0.9121], ["B", 0.8849, 0.4107, 0.716], ["La", 0.3535, 0.6421, 0.7809], ["O", 0.5126, 0.6216, 0.7453], ["B", 0.0804, 0.9241, 0.6325], ["O", 0.4677, 0.8452, 0.8174], ["N", 0.9468, 0.1054, 0.7509], ["La", 0.7813, 0.1878, 0.7687], ["O", 0.6571, 0.862, 0.6282], ["B", 0.0373, 0.0698, 0.8658], ["N", 0.918, 0.5474, 0.7123], ["La", 0.1308, 0.097, 0.7788], ["O", 0.9783, 0.1835, 0.9164], ["B", 0.0446, 0.3036, 0.7998], ["O", 0.1707, 0.5007, 0.9049], ["O", 0.676, 0.2695, 0.8959], ["La", 0.5569, 0.0488, 0.9159], ["B", 0.0489, 0.8797, 0.9504], ["O", 0.5025, 0.2986, 0.852], ["La", 0.3676, 0.7301, 0.8585], ["O", 0.2229, 0.966, 0.8113], ["B", 0.8809, 0.0019, 0.7332], ["La", 0.9935, 0.5454, 0.8153], ["O", 0.4909, 0.2477, 0.6694], ["B", 0.5153, 0.2608, 0.6413], ["O", 0.5783, 0.4216, 0.7888], ["O", 0.0096, 0.9747, 0.9605], ["O", 0.2643, 0.6224, 0.9602], ["N", 0.3251, 0.0269, 0.7201], ["B", 0.8064, 0.5607, 0.7255], ["La", 0.6121, 0.4329, 0.8942], ["O", 0.5385, 0.6426, 0.8067], ["O", 0.3465, 0.1419, 0.9631], ["La", 0.2105, 0.1738, 0.9268], ["B", 0.4329, 0.058, 0.7363], ["O", 0.1938, 0.3276, 0.9611], ["B", 0.5653, 0.9013, 0.642], ["O", 0.8326, 0.6996, 0.7295], ["O", 0.687, 0.0624, 0.815], ["N", 0.6032, 0.9042, 0.7745], ["O", 0.0281, 0.2249, 0.6698], ["La", 0.2844, 0.2828, 0.6625], ["B", 0.1782, 0.8649, 0.791], ["N", 0.7781, 0.6045, 0.9668], ["O", 0.4199, 0.7926, 0.9073], ["La", 0.2945, 0.023, 0.8605], ["O", 0.1858, 0.053, 0.6846], ["B", 0.5867, 0.9385, 0.8036], ["N", 0.007, 0.9884, 0.6295], ["N", 0.5364, 0.0708, 0.7525], ["N", 0.5006, 0.9695, 0.6296], ["O", 0.3458, 0.6477, 0.6283], ["La", 0.3624, 0.976, 0.6666], ["B", 0.4063, 0.5745, 0.631], ["La", 0.0799, 0.3422, 0.8664], ["O", 0.9886, 0.5087, 0.6284], ["O", 0.4311, 0.9804, 0.9618], ["N", 0.039, 0.3971, 0.7834], ["O", 0.8851, 0.1773, 0.6294], ["B", 0.9342, 0.05, 0.8234], ["O", 0.2369, 0.5158, 0.8353], ["B", 0.0005, 0.723, 0.8734], ["O", 0.301, 0.3441, 0.7806], ["La", 0.722, 0.8208, 0.8813], ["La", 0.1949, 0.7481, 0.9242], ["N", 0.1493, 0.8531, 0.6311], ["La", 0.9997, 0.64, 0.6625], ["La", 0.1543, 0.7408, 0.7338], ["O", 0.4901, 0.0082, 0.8676], ["O", 0.3181, 0.0129, 0.9173], ["N", 0.0302, 0.1969, 0.8158], ["B", 0.2389, 0.0849, 0.7111], ["O", 0.2154, 0.7482, 0.6865], ["N", 0.9106, 0.0203, 0.854], ["La", 0.4236, 0.6786, 0.7048], ["O", 0.7268, 0.3629, 0.9618], ["O", 0.3829, 0.1818, 0.6267], ["B", 0.8406, 0.7857, 0.7071], ["O", 0.819, 0.5958, 0.7954], ["La", 0.1035, 0.332, 0.7247], ["B", 0.6975, 0.6539, 0.9521], ["O", 0.6402, 0.3339, 0.6282], ["N", 0.8673, 0.6891, 0.8816], ["O", 0.7512, 0.3569, 0.7999], ["N", 0.7236, 0.6789, 0.9223], ["N", 0.5834, 0.6649, 0.9668], ["O", 0.9649, 0.5435, 0.964], ["N", 0.1777, 0.8865, 0.9628], ["B", 0.8217, 0.5045, 0.9622], ["O", 0.4088, 0.8215, 0.7413], ["La", 0.672, 0.2211, 0.8462], ["N", 0.8689, 0.2883, 0.7208]]}, "definitions": "The barrier for holes is the channel's valence edge less the insulator's, and that for electrons is the insulator's conduction edge less the channel's. By our own rule, the glass's valence edge passes over one filled level for every 20 anions, which in oxides usually puts it 0.2 to 0.7 eV under the highest, and with nitrogen can put it further. Its conduction edge passes over up to as many empty levels that are spread over fewer than ten atoms.", "run_times": ["r²SCAN and HSE06 on the channel's crystal (4 atoms): 11 s on 16 vCPUs (Intel Xeon).", "melt, quench and vibrations of the glass with PET-MAD, 6 runs (106 atoms): 2,447 to 2,637 s each on 4 vCPUs (AMD EPYC).", "r²SCAN relaxation of the glass in the DFT code, 6 runs (106 atoms): 281 to 1,489 s each on 16 vCPUs (AMD EPYC, Intel Xeon).", "levels of the glass in the DFT code, once with HSE06 and twice with dielectric-dependent PBE0, 6 runs (106 atoms): 204 to 820 s each on 16 vCPUs (AMD EPYC, Intel Xeon).", "melt and quench of the insulator on the channel with PET-MAD, 10 runs (291 atoms): 855 to 1,903 s each on 16 vCPUs (AMD EPYC, Intel Xeon).", "r²SCAN relaxation of the stack in the DFT code, 10 runs (381 atoms): 616 to 1,017 s each on 16 vCPUs (AMD EPYC, Intel Xeon)."]}